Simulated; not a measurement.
{"formula": "Pb3Zn3V2TeO14", "space_group": "P321", "property": "quasiparticle band gap", "method": {"name": "G₀W₀ from r²SCAN with the DFT code's correction for the incomplete basis and the self-energy's off-diagonal terms, without phonons or spin–orbit coupling, but for the values that name the coupling", "program": "The DFT code, with the basis correction and the off-diagonal terms from", "known_error": "In our tests on 28 compounds of Ti, V or Cr, G₀W₀ from r²SCAN with the basis correction and the self-energy's diagonal alone missed 9 measured band gaps by 0.3 eV on average (by 6% in the median) and by 0.9 at worst, and was too wide in 7 and too narrow in 2. It lay from 0.27 eV below to 2.61 eV above the 19 measured optical gaps, which excitons can lower, and differed from them by 32% in the median. Spin–orbit coupling was included in 24 of those tests. This record also has the off-diagonal terms, which usually narrow the gaps of Zn's oxides. With them, we have no test against measurement on like compounds."}, "notes": ["For the gap with spin–orbit coupling, each band edge is moved as the coupling moves it in r²SCAN.", "Excitons absorb light below this gap: by some tens of meV in a covalent semiconductor, by up to several tenths of an eV in an oxide, and by 1 to 4 eV where molecular ions or separate groups, such as NO₂⁻ or VO₄³⁻, hold them."], "structure": {"cell": {"a": 8.637, "c": 5.189}, "sites": [["Pb", "3e", 0.393, 0, 0], ["Zn", "3f", 0.7572, 0, 0.5], ["V", "2d", "1/3", "2/3", 0.5492], ["Te", "1a", 0, 0, 0], ["O", "2d", "1/3", "2/3", 0.2263], ["O", "6g", 0.0873, 0.2101, 0.2131], ["O", "6g", 0.1917, 0.7355, 0.6714]], "relaxed_in": "r²SCAN", "starting_structure": "a measured one from the Crystallography Open Database"}, "values": {"band_gap_eV": 4.88, "gap_type": "indirect", "valence_top_at": "Γ", "conduction_bottom_at": "A", "least_direct_gap_eV": 5.25, "least_direct_gap_at": "A", "numerical_error_eV": 0.25, "quasiparticle_weight_at_valence_top": 0.77, "quasiparticle_weight_at_conduction_bottom": 0.83, "gap_between_the_same_states_in_r²SCAN_eV": 3.5, "gap_between_the_same_states_with_bare_exchange_eV": 11.3, "band_gap_with_spin_orbit_eV": 4.63, "least_direct_gap_with_spin_orbit_eV": 5.05}, "measured": ["Measured: band gap 3.68 eV (trigonal)."], "ground_state": {"method": "r²SCAN", "program": "dft", "energy_above_hull_meV_per_atom": 0, "band_gap_eV": 3.49, "band_gap_with_spin_orbit_eV": 3.24, "magnetic_order": "none"}, "notes_on_the_results": {"notes": ["On 18 k-points, with the screening and the empty bands cut off at 100 eV, G₀W₀'s gap is an unconverged 4.39 eV between the two states that form the edges with the basis correction, but before the bands mix. Extrapolating the mesh, from 9 and 18 points, changes that by 0.00 eV. The DFT code's own correction for the incomplete basis, taken from two further runs on that finer mesh, one without it and one with it and with the program's own choice of bands and screening cutoff, changes it by +0.55 eV. The self-energy's off-diagonal terms, which let the bands mix, are from one more run on that mesh, and change the gap by −0.04 eV. The numerical error is about ±0.25 eV, mostly from the basis. The basis's share of that error isn't measured for this crystal, but is taken as 40% of the correction, and at least 0.25 eV. That of the mixing isn't estimated, and is left out.", "Where r²SCAN mixes Zn's filled 3d levels into the valence top, the off-diagonal terms can undo part of that and raise the top, though no second code has checked by how much.", "The weights Z, the gaps between the same states and any remark on the bands' order are for the states before they mix.", "The compact d levels of V and Zn converge very slowly with the basis in GW, so where they form a band edge, the gap rests on the DFT code's correction for that basis, and may be off by a few tenths of an eV. Its accuracy isn't established for V and Zn, where the error may be larger.", "The quasiparticle equation is linearised, but for the off-diagonal terms' effect, which is the difference between its roots with and without them. The weights Z are from the runs without the basis correction.", "The DFT code gives the quasiparticle levels and their correction for the basis, and our own scripts extrapolate them in k-points and interpolate them onto a denser mesh of k-points."]}, "run_times": {"this_property": ["G₀W₀@r²SCAN quasiparticle energies with their ground state (23 atoms, 9 k-points, 863 bands, 100 eV screening cutoff): 91 s on 4 vCPUs (Intel Xeon).", "G₀W₀@r²SCAN quasiparticle energies with their ground state (23 atoms, 18 k-points, 863 bands, 100 eV screening cutoff): 2.1 min on 16 vCPUs (Intel Xeon).", "r²SCAN single point with band energies, 2 runs (23 atoms, 36 k-points): 19 s (bands at 4 k-points) and 20 s (bands at 5 k-points) on 4 vCPUs (Intel Xeon).", "G₀W₀@r²SCAN quasiparticle energies without the basis correction, with their ground state (23 atoms, 18 k-points, 863 bands, 100 eV screening cutoff): 3.3 min on 4 vCPUs (Intel Xeon).", "G₀W₀@r²SCAN quasiparticle energies with the basis correction, with their ground state (23 atoms, 18 k-points, 559 bands, 100 eV screening cutoff): 2.5 min on 4 vCPUs (Intel Xeon).", "G₀W₀@r²SCAN quasiparticle energies with the basis correction and off-diagonal terms, with their ground state (23 atoms, 18 k-points, 559 bands, 100 eV screening cutoff): 3.5 min on 4 vCPUs (Intel Xeon).", "r²SCAN+SOC single point with band energies (23 atoms, 36 k-points, with a search for the band edges over many further k-points): 32 s on 16 vCPUs (AMD EPYC).", "Together these used 88 vCPU-minutes."]}}